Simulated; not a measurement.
{"formula": "ScMgCu", "space_group": "P-62m", "property": "Bader charges", "method": {"name": "r²SCAN, with Bader's analysis of the density", "program": "our DFT code", "known_error": "In our tests on over 100 crystals, our DFT code's and VASP's mean charges of an element differed by 0.01 e in the median, and by about 0.3 e at most, in perchlorates, where our DFT code's match a calculation with all the electrons."}, "notes": ["Sites are numbered by element in the order of the structure's list, and are given only where an element's atoms differ by 0.05 e or more.", "A Bader charge is not an oxidation state: in a salt it's usually smaller, and in an alloy it also counts how the atoms share the space.", "Our own script averages the atoms' charges, and gives any maximum of the density on a bond between two like atoms of a non-metal or metalloid to those atoms.", "Electrons between the atoms, as in an electride, count as an atom's unless the density has a maximum there."], "values": {"mean_charges_e": {"Sc": 1.43, "Mg": 1.36, "Cu": -2.79}, "charges_of_unlike_sites_e": {"Cu1": -3.09, "Cu2": -2.64}, "mean_basin_volumes_Å3": {"Sc": 13.5, "Mg": 7.5, "Cu": 34.8}}, "structure": {"cell": {"a": 7.192, "c": 3.736}, "sites": [["Sc", "3f", 0.4116, 0, 0], ["Mg", "3g", 0.7487, 0, 0.5], ["Cu", "1a", 0, 0, 0], ["Cu", "2d", "1/3", "2/3", 0.5]], "relaxed_in": "r²SCAN", "starting_structure": "a calculated one from the Open Quantum Materials Database"}, "ground_state": {"method": "r²SCAN", "program": "our DFT code", "energy_above_hull_meV_per_atom": 42, "magnetic_order": "none"}, "run_times": {"this_property": ["Our DFT code, r²SCAN single point with Bader charges (9 atoms, 637 k-points): 29 s on 4 vCPUs (AMD EPYC)."]}}